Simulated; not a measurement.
{"formula": "Y6GeSb2Se3", "space_group": "C2/m", "property": "electric field gradients and quadrupole couplings", "method": {"name": "r²SCAN+rVV10", "program": "dft", "known_error": "In our tests on 74 crystals, 83 quadrupole couplings of various elements lay typically 10% from the measured ones, and within 25% four times in five, though small ones can be far off."}, "notes": ["The gradients are for atoms at rest. Vzz is the tensor's principal value of largest size. A coupling is the size of eQVzz/h, for the isotope's tabulated quadrupole moment Q (Stone, IAEA, INDC(NDS)-0833, 2021). A site's number counts its element's sites in the structure's order.", "Spin–orbit coupling is left out, which can move the gradients at and beside Sb. In our tests it moved some heavy elements' by next to nothing, and Bi's in Bi₂Se₃ by over half."], "caution": "Some of these results are doubtful; see the notes after them.", "values": {"sites": {"Y1": {"Vzz_1e21_V_per_m2": -0.82, "asymmetry": 0.89}, "Y2": {"Vzz_1e21_V_per_m2": 0.54, "asymmetry": 0.72}, "Y3": {"Vzz_1e21_V_per_m2": 1.09, "asymmetry": 0.9}, "Ge": {"Vzz_1e21_V_per_m2": 1.11, "asymmetry": 0.34, "isotope": "73Ge", "quadrupole_coupling_size_MHz": 5.28, "highest_NQR_line_MHz": 0.871}, "Sb": {"Vzz_1e21_V_per_m2": 2.14, "asymmetry": 0.25, "Vzz_axis": "at 50° to its shortest bond (to Y)", "isotope": "121Sb", "quadrupole_coupling_size_MHz": 28.1, "highest_NQR_line_MHz": 8.34}, "Se1": {"Vzz_1e21_V_per_m2": -3.83, "asymmetry": 0.04}, "Se2": {"Vzz_1e21_V_per_m2": -3.15, "asymmetry": 0.22}}}, "structure": {"cell": {"a": 18.229, "b": 4.193, "c": 8.383, "beta": 102.71}, "sites": [["Y", "4i", 0.1603, 0, 0.0737], ["Y", "4i", 0.1632, 0, 0.589], ["Y", "4i", 0.4979, 0, 0.2345], ["Ge", "2a", 0, 0, 0], ["Sb", "4i", 0.3328, 0, 0.6654], ["Se", "2c", 0, 0, 0.5], ["Se", "4i", 0.3315, 0, 0.1655]], "relaxed_in": "r²SCAN+rVV10", "starting_structure": "a calculated one from the Alexandria database"}, "ground_state": {"method": "r²SCAN+rVV10", "program": "dft", "energy_above_hull_meV_per_atom": 31, "magnetic_order": "none"}, "notes_on_the_results": {"notes": ["At Sb, a coarser mesh of k-points changes the gradient by 6%.", "By Löwdin's projections, Sb's p orbital along the axis of Vzz holds 1.34 electrons, and the two across it 1.33 each on average. These counts move charge from anions to cations, so they compare only between sites with like neighbours, and to about 0.03 electron. In our tests an imbalance of under 0.2 electron followed the gradient poorly.", "At Y1, Y2, Y3, Ge, Se1 and Se2, a coarser mesh of k-points may change the gradient by up to a quarter, or by 0.04 × 10²¹ V/m² where it is small.", "Where the asymmetry is near 1, Vzz's sign and axis say little."]}, "run_times": {"this_property": ["r²SCAN+rVV10 single point with electric field gradients, 2 runs (12 atoms): 20 s (288 k-points) and 33 s (648 k-points) on 16 vCPUs (AMD EPYC).", "r²SCAN+rVV10 single point (12 atoms, 288 k-points): 25 s on 16 vCPUs (AMD EPYC).", "Together these used 21 vCPU-minutes."]}}